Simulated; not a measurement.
{"formula": "Fe14IrGe", "space_group": "Cmmm", "property": "plasma frequency and Fermi velocity", "method": {"name": "r²SCAN", "program": "The DFT code and BoltzTraP2 26.3.1", "known_error": "In our tests on 28 metals, its plasma frequencies missed the measured ones by 13% in the median and were mostly too high, most of all in the magnets Fe and FeSn, at 1.7 and 2.6 times the measured."}, "notes": ["BoltzTraP2 interpolated the bands from 1193 irreducible k-points. The sums over the Fermi surface are at 300 K, without spin–orbit coupling. The plasma frequency is Drude's, unscreened. All electrons are taken to have one mean free path λ, which isn't calculated. Correlations that make electrons heavier are left out.", "These are the figures of the magnetic order that is given, and can change much with that order.", "The remaining notes are on the crystal's structure and ground state.", "r²SCAN puts the magnetic metals Cr, Fe and Co too low in energy beside many of their compounds, so one that has been made can seem unstable, most of all where that element is among its competing phases.", "The magnetic orders were compared without spin–orbit coupling, which is strong on Ir, and can change which is lowest.", "r²SCAN can give a metal moments that are too large, or that the real one lacks, and can choose the wrong order."], "structure": {"cell": {"a": 5.842, "b": 8.176, "c": 8.13}, "sites": [["Fe", "2a", 0, 0, 0], ["Fe", "2b", 0.5, 0, 0], ["Fe", "4e", 0.25, 0.25, 0], ["Fe", "4f", 0.25, 0.25, 0.5], ["Fe", "8n", 0, 0.248, 0.25], ["Fe", "8o", 0.2505, 0, 0.2422], ["Ir", "2c", 0.5, 0, 0.5], ["Ge", "2d", 0, 0, 0.5]], "relaxed_in": "r²SCAN", "starting_structure": "a calculated one from the Alexandria database"}, "values": {"plasma_frequency_eV": 4.05, "rms_fermi_velocity_1e5_m_per_s": 3.62, "resistivity_times_mean_free_path_1e-16_ohm_m2": 14.0, "lowest_plasma_frequency_eV": 3.71, "highest_plasma_frequency_eV": 4.59, "resistivity_times_mean_free_path_along_best_axis_1e-16_ohm_m2": 11.0, "resistivity_times_mean_free_path_along_worst_axis_1e-16_ohm_m2": 17.0, "spin_polarisation_of_current_percent": 59}, "ground_state": {"method": "r²SCAN", "program": "dft", "energy_above_hull_meV_per_atom": 27, "magnetic_order": "ferromagnetic"}, "notes_on_the_results": {"notes": ["The plasma frequency is 4.59 eV along a, 3.79 along c and 3.71 along b, with a root mean square of 4.05.", "The resistivity times λ is 11.0 × 10⁻¹⁶ Ω m² along a, 15.4 along c and 17.0 along b, with a harmonic mean of 14.0.", "The mean plasma frequency is 3.60 eV for the majority spin and 1.84 eV for the minority spin, which add in squares. In these sums the two spins have 0.15 and 0.43 states per eV and atom, with root-mean-square velocities of 6.27 and 1.92 × 10⁵ m/s. With one relaxation time, the current's spin polarisation is 59%, in favour of the majority spin."]}, "run_times": {"this_property": ["r²SCAN single point with band energies, 15 runs (16 atoms, 1,024 k-points, spin-polarised): from 43 s (bands at 78 k-points) to 3.6 min (bands at 238 k-points) on 16 vCPUs, summing to 26 min.", "BoltzTraP2, band interpolation and Boltzmann transport, 4 runs (16 atoms): from 13 s (24 bands, 78 irreducible k-points) to 20 s (24 bands, 1,193 irreducible k-points) on 4 vCPUs (Intel Xeon), summing to 62 s.", "Together these used 7.0 vCPU-hours."]}}